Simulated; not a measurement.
{"formula": "Ba3P4O13", "space_group": "P-1", "property": "band gap", "method": {"name": "HSE06, without phonons or spin–orbit coupling, but for the values that name the coupling", "program": "dft"}, "structure": {"cell": {"a": 7.592, "b": 8.655, "c": 10.611, "alpha": 108.08, "beta": 104.58, "gamma": 102.47}, "sites": [["Ba", "1a", 0, 0, 0], ["Ba", "1f", 0.5, 0, 0.5], ["Ba", "2i", 0.1327, 0.221, 0.7287], ["Ba", "2i", 0.3492, 0.7695, 0.7707], ["P", "2i", 0.1626, 0.5413, 0.366], ["P", "2i", 0.1741, 0.2047, 0.3641], ["P", "2i", 0.3418, 0.8191, 0.1453], ["P", "2i", 0.3481, 0.4802, 0.1355], ["O", "2i", 0.0314, 0.8847, 0.7408], ["O", "2i", 0.0383, 0.5155, 0.7338], ["O", "2i", 0.1925, 0.4091, 0.439], ["O", "2i", 0.2021, 0.8363, 0.224], ["O", "2i", 0.2051, 0.1439, 0.4851], ["O", "2i", 0.2153, 0.3074, 0.0318], ["O", "2i", 0.2303, 0.715, 0.483], ["O", "2i", 0.3011, 0.6136, 0.0688], ["O", "2i", 0.3112, 0.5418, 0.283], ["O", "2i", 0.3114, 0.8841, 0.0267], ["O", "2i", 0.3245, 0.2027, 0.2947], ["O", "2i", 0.4421, 0.4983, 0.8221], ["O", "2i", 0.4489, 0.1035, 0.7558]], "relaxed_in": "r²SCAN", "starting_structure": "a measured one from the Crystallography Open Database"}, "values": {"band_gap_eV": 7.12, "gap_type": "direct", "valence_top_at": "Γ", "conduction_bottom_at": "Γ", "least_direct_gap_eV": 7.12, "band_gap_with_spin_orbit_eV": 7.12}, "ground_state": {"method": "r²SCAN", "program": "dft", "energy_above_hull_meV_per_atom": 1, "band_gap_eV": 6.02, "magnetic_order": "none"}, "notes_on_the_results": {"notes": ["Spin–orbit coupling doesn't change the gap in r²SCAN on this structure, and so is taken not to change HSE06's."], "on_the_method": {"known_error": "In our tests on 19 crystals other than halides to which it gave over 6 eV, HSE06 missed the measured gap, mostly an edge of absorption, by 0.65 eV on average, and was usually too narrow."}}, "run_times": {"this_property": ["HSE06 single point with band energies (40 atoms, 12 k-points, bands at 1 k-point): 27 s on 32 vCPUs (AMD EPYC).", "r²SCAN+SOC single point with band energies (40 atoms, 18 k-points, with a search for the band edges over many further k-points): 47 s on 16 vCPUs (AMD EPYC).", "Together these used 27 vCPU-minutes.", "Of these, the runs added for a study of the band edges with spin–orbit coupling (methods run: r²SCAN+SOC) used 13 vCPU-minutes.", "A calculation may also rest on runs that weren't added for it."]}}